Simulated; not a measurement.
{"formula": "BaLaAuSeS2", "space_group": "Cmcm", "property": "point defect", "of": {"defect": "S vacancy"}, "method": {"name": "HSE06 supercell at one k-point, with the atoms held where r²SCAN+rVV10 left them after a search in PBEsol, and corrected for its size", "program": "VASP 6.6.1, with our DFT code for the band gap and the permittivities, and pydefect 0.10.1 for the correction", "known_error": "Seven anion vacancies' levels were 0.5 eV from measured ones on average."}, "notes": ["Charges from +2 to 0 were calculated, in a supercell of 60 atoms whose images lie 10.9 Å apart. There, at one mean-value k-point, away from Γ, VASP relaxed six defect structures with PBEsol, and then, with r²SCAN+rVV10, the best at each charge that the defect held. A relaxation stops, often at its first step in the second functional, once it is predicted to gain under 4 meV more in the first or 8 meV in the second, and that gain is counted. One that runs out of steps may have up to 50 meV left. The size correction (after Kumagai and Oba) uses a static permittivity of 12.2 to 19.1 by axis.", "The remaining notes are on the crystal's structure and ground state.", "The gap in r²SCAN+rVV10 is typically 20 to 30% too narrow, by our tests."], "caution": "Some of these results are doubtful; see the notes after them.", "structure": {"cell": {"a": 4.231, "b": 13.939, "c": 10.941}, "sites": [["Ba", "4c", 0, 0.2414, 0.25], ["La", "4a", 0, 0, 0], ["Au", "4c", 0, 0.5334, 0.25], ["Se", "4c", 0, 0.9139, 0.25], ["S", "8f", 0, 0.3636, 0.5637]], "relaxed_in": "r²SCAN+rVV10", "starting_structure": "a calculated one from the Open Quantum Materials Database"}, "values": {"host_band_gap_eV": 2.43, "stable_charges": [2, 0], "further_charges_may_be_stable": true, "transition_levels": [{"charges": "+2/0", "above_valence_band_eV": 0.84, "below_conduction_band_eV": 1.59}]}, "ground_state": {"method": "r²SCAN+rVV10", "program": "our DFT code", "energy_above_hull_meV_per_atom": 44, "magnetic_order": "none"}, "notes_on_the_results": {"notes": ["VASP then ran HSE06 on three of the defect's structures and on the perfect cell, with the atoms held. Those are the states that were stable in r²SCAN or might become so, and the hybrid hasn't tested any other charge. The valence-band top is the perfect cell's highest level, moved by r²SCAN's step from its k-point to the true top, and the gap of 2.4 eV is HSE06's by our DFT code. These values leave out spin–orbit coupling, which narrows the ground state's gap by 0.02 eV.", "As the Fermi level rises through the gap, the defect's charge goes from +2 to 0. (+2/0) lies 0.84 eV above the valence-band top and 1.59 eV below the conduction-band bottom. It takes more than one electron at once (negative U), and there the charge +1 lies 0.12 eV higher. No negative state was found to be stable in the gap.", "Counting from the valence-band top, the study from r²SCAN+rVV10's energies, in the same gap, has (+2/0) at 0.64 eV.", "At a charge of +2, its nearest Au (at first 2.49 Å away) moves about 0.45 Å outwards, and its 2 nearest La (at first 2.93 Å away) move about 0.2 Å outwards. At a charge of 0, its nearest Au (at first 2.49 Å away) moves about 0.85 Å inwards, and its 2 nearest La (at first 2.93 Å away) move about 0.05 Å outwards.", "Much of the conduction-band bottom lies on La, whose 4f levels r²SCAN+rVV10 misplaces, so the defect's levels are less sure than usual. No run was made at a negative charge, since the search stops where PBEsol shows no level of the defect's own for more electrons, so such a state isn't ruled out.", "HSE06 often makes so wide a gap too narrow, by a few tenths of an eV or, in the widest, by over 2 eV, so levels may lie further from one edge or both than is given, and one just inside the true gap may be missed."]}, "run_times": {"this_property": ["Our DFT code, r²SCAN single point, 2 runs (12 atoms): 14 s (48 k-points) and 22 s (144 k-points) on 4 vCPUs (AMD EPYC).", "Our DFT code, r²SCAN single point with band energies (12 atoms, 48 k-points, bands at 52 k-points): 9 s on 16 vCPUs (AMD EPYC).", "Our DFT code, r²SCAN single point with band energies, 2 runs (12 atoms, 48 k-points, bands at 8 k-points): 10 to 19 s each on 4 vCPUs (AMD EPYC).", "Our DFT code, HSE06 single point with band energies (12 atoms, 48 k-points, bands at 2 k-points): 3.4 min on 16 vCPUs (AMD EPYC).", "Our DFT code, r²SCAN single point with band energies (12 atoms, 81 k-points, bands at 4 k-points): 12 s on 4 vCPUs (AMD EPYC).", "Our DFT code, r²SCAN DFPT Γ-point phonons, permittivity and Born charges with their ground state (12 atoms, 81 k-points, further k-points of its own for the field's response): 57 s on 16 vCPUs (AMD EPYC).", "pydefect, finite-size charge corrections, 8 runs: 2 to 3 s each on 4 vCPUs, summing to 19 s.", "Its runs, timed or not, include those on the perfect crystal, and the semilocal search for the defect's structures."]}}